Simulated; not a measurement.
{"formula": "Ba2Cu2NiF12", "space_group": "P-1", "property": "magnetic ground state among collinear orders", "method": {"name": "r²SCAN+U (U = 2.4 eV on Ni)", "program": "dft", "known_error": "On oxides and halides with a U in our tests, it told rightly whether a magnet has a net moment or is an antiferromagnet in 158 of 184, missed measured ordered moments by 0.3 μB on average, and gave an order to 10 of 11 that really have none. Its competing phases and elements may have used one too. Put on one zero, their energies agreed within 0.13 meV per atom in nine of ten, but about one magnetic run in fifty ended in another state."}, "notes": ["The moments are spins alone, and a site's is that within a sphere whose radius is about 0.4 of its atom's shortest bond.", "A label such as F2 counts that element's sites, in the structure's order."], "caution": "Some of these results are doubtful; see the notes after them.", "structure": {"cell": {"a": 5.253, "b": 6.838, "c": 7.458, "alpha": 63.53, "beta": 70.82, "gamma": 73.84}, "sites": [["Ba", "2i", 0.2061, 0.2951, 0.251], ["Cu", "2i", 0.4381, 0.7214, 0.3414], ["Ni", "1a", 0, 0, 0], ["F", "2i", 0.0543, 0.7105, -0.0007], ["F", "2i", 0.1106, 0.8832, 0.2656], ["F", "2i", 0.2537, 0.4665, 0.5414], ["F", "2i", 0.3267, 0.84, 0.5426], ["F", "2i", 0.3798, 0.0358, 0.8364], ["F", "2i", 0.4737, 0.4043, 0.851]], "relaxed_in": "r²SCAN+U (U = 2.4 eV on Ni)", "starting_structure": "a guess, made by putting other elements into another crystal's structure, and relaxing or resizing it with learned potentials"}, "values": {"magnetic_order": "ferrimagnetic", "kind_of_order_is_decided_in_this_method": false, "net_moment_μB_per_formula_unit": 2.0, "magnetisation_T": 0.1, "site_moments_μB": {"Cu": 1.16, "Ni": -1.59, "F2": 0.11, "F3": 0.18, "F4": 0.14, "F5": 0.11, "F6": 0.12}, "list_of_orders": [{"order": "spins opposed in none of the Cu–Cu pairs at 2.95 Å, all of the Cu–Ni pairs at 3.51 Å, all at 3.54 Å and all of the Cu–Cu pairs at 5.60 Å", "energy_meV_per_magnetic_atom": -43}, {"order": "the ground state's order (spins opposed in none of the Cu–Cu pairs at 2.95 Å, all of the Cu–Ni pairs at 3.51 Å, all at 3.54 Å and none of the Cu–Cu pairs at 5.60 Å)", "energy_meV_per_magnetic_atom": -43}, {"order": "spins opposed in all of the Cu–Cu pairs at 2.95 Å, all of the Cu–Ni pairs at 3.51 Å, all at 3.54 Å and all of the Cu–Cu pairs at 5.60 Å", "energy_meV_per_magnetic_atom": -41}, {"order": "parallel spins", "energy_meV_per_magnetic_atom": 0}]}, "ground_state": {"method": "r²SCAN+U", "program": "dft", "energy_above_hull_meV_per_atom": 0}, "notes_on_the_results": {"notes": ["By their coarse meshes of k-points, the list's energies can be several meV off.", "The magnetic order is undecided, since the lowest states are too close to rank with confidence. One of them has opposed spins and no net moment, and the values are for another. Spins are parallel out to 2.95 Å, and opposed in all of the Cu–Ni pairs at 3.53 Å and in all at 3.56 Å.", "No state is clearly lower than this one, of those found from 18 collinear starts. The list's distances and energies, per Cu or Ni atom, are from rougher runs with fewer k-points, on the structure relaxed from parallel spins. With the two compared states relaxed and with the full k-points, this state lies 53 meV per Cu or Ni atom below parallel spins. The gap depends on the order: in r²SCAN+U and on the same k-points, another state, with opposed spins and no net moment, has a gap that is 0.08 eV wider. The list leaves out further states, from −41 up.", "The electrons with a U may settle in several states, and this is the lowest that a search found in this cell.", "The crystal has moments on Cu, which has no U, and in our tests on such compounds the gap in r²SCAN+U was typically a third of HSE06's."]}}